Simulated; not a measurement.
{"formula": "Cs3AlTe3", "space_group": "P2_1/c", "property": "lattice thermal conductivity", "of": {"temperature_K": 600}, "method": {"name": "the phonons' Boltzmann equation with three-phonon, four-phonon and isotope scattering, and wave-like tunnelling between branches, on forces from r²SCAN+rVV10", "program": "The DFT code, phono3py 4.13 and FourPhonon 1.3, with our own scripts for the force constants", "known_error": "In our tests near 300 K, some in PBEsol, crystals that were too anharmonic for this method or had imaginary modes came out at 0.3 to 4 times the measured value."}, "notes": ["An element's sites are numbered in the order in which the structure lists them.", "Wavevectors q are in the reciprocal axes of the conventional cell.", "The values leave out spin–orbit coupling.", "The remaining notes are on the crystal's structure and ground state.", "The gap in r²SCAN+rVV10 is typically 20 to 30% too narrow, by our tests.", "With spin–orbit coupling a gap in r²SCAN+rVV10 is usually too narrow, so it needn't be nearer the real one than the gap without."], "caution": "Some of these results are doubtful; see the notes after them.", "structure": {"cell": {"a": 9.04, "b": 14.28, "c": 11.875, "beta": 125.96}, "sites": [["Cs", "4e", 0.1239, 0.1232, 0.4896], ["Cs", "4e", 0.1445, 0.0825, 0.8861], ["Cs", "4e", 0.3795, 0.6853, 0.5879], ["Al", "4e", 0.4304, 0.0602, 0.3401], ["Te", "4e", 0.1405, 0.1659, 0.1925], ["Te", "4e", 0.3595, 0.6099, 0.8887], ["Te", "4e", 0.3865, 0.5634, 0.2656]], "relaxed_in": "r²SCAN+rVV10", "starting_structure": "a measured one from the Crystallography Open Database"}, "values": {"conductivity_W_per_m_K": null}, "ground_state": {"method": "r²SCAN+rVV10", "program": "dft", "energy_above_hull_meV_per_atom": 0, "magnetic_order": "none"}, "notes_on_the_results": {"notes": ["The conductivity isn't settled, since in displacements as large as thermal motion's at 600 K the cubic forces are 36.1% of the harmonic ones, and we trust force constants of the lattice at rest only up to 30%. The fitted force constants give no imaginary phonon.", "Its phonons' widths are on average 15.7% of their frequencies, counting none as over 100%, where we trust this perturbation theory only up to 8%. Without four-phonon scattering, whose calculated rates are unsure once they are so high, the mean width would be 9.1%. The solution itself came to 0.17 W/(m K), as a mean over directions. That and the figures below may be far off, and count as no values. In our tests, crystals that were too anharmonic mostly came out at 0.4 to 0.9 times their measured conductivities, but CuI at 4 times. The force constants were fitted to the forces in 70 randomly displaced supercells, with Born charges found by perturbation theory with r²SCAN.", "By direction, the solution came to 0.18 W/(m K) along a, 0.14 along b and 0.18 along c, and its principal values are 0.14, 0.17 and 0.21. The lowest lies along b.", "The heat capacity is 0.93 MJ/(m³ K). In displacements as large as classical thermal motion's, the cubic forces are 36% of the harmonic ones. The strongest bonds set that figure, which says little of a loosely held atom. Over all the modes, most of which carry little heat, the phonons' widths are on average 15.7% of their frequencies, and would be 9.1% without four-phonon scattering. Four-phonon collisions make 28% of the scattering of those that carry the heat.", "Half of the heat is carried by phonons below 16 cm⁻¹, and nine tenths below 66, in a spectrum that reaches 329 and whose widest gap runs from 141 to 232. Half is carried by free paths of over 3.1 nm, in modes that hold 0.67% of the heat capacity. Half is carried by phonons that are faster than 1.1 km/s, and half by those that live longer than 2.7 ps. These medians follow whichever modes still carry the heat, so more scattering can raise them.", "By frequency, in steps of 50 cm⁻¹ from zero, the shares of the heat are 85, 9, 0, 0, 0 and 1%, with 4% above 300. By branch, counted from the lowest at each wavevector, the first 6 carry 27, 22, 16, 6, 2 and 1%, and the other 78 together 27%.", "These are the 8 modes with the largest shares of the heat on this mesh of 175 wavevectors, each with its number of equivalent wavevectors, its frequency, speed and lifetime, and their joint share: branch 1 at q = (1/7, 0, −1/5), ×2, 7 cm⁻¹, 1.6 km/s, 14 ps, 4.8%; branch 1 at q = (1/7, 1/5, −1/5), ×4, 8 cm⁻¹, 1.4 km/s, 9.7 ps, 4.1%; branch 3 at q = (1/7, 1/5, 0), ×4, 18 cm⁻¹, 2.3 km/s, 2.7 ps, 3.2%; branch 3 at q = (0, 1/5, 0), ×2, 10 cm⁻¹, 2.0 km/s, 7.6 ps, 3.1%; branch 3 at q = (1/7, 0, 0), ×2, 17 cm⁻¹, 2.5 km/s, 3.1 ps, 2.6%; branch 2 at q = (1/7, 1/5, 0), ×4, 10 cm⁻¹, 1.4 km/s, 5.3 ps, 2.5%; branch 1 at q = (1/7, 1/5, 0), ×4, 8 cm⁻¹, 1.1 km/s, 9.4 ps, 2.5%; branch 2 at q = (1/7, 0, 0), ×2, 6 cm⁻¹, 0.83 km/s, 23 ps, 2.2%. The modes nearest Γ also stand for the longer waves that the mesh misses, so their shares, and those of the lowest frequencies, depend on the mesh. The four-phonon rates are sampled at random, so the lifetime and share of a mode that is scattered mostly that way can be far off.", "It would be 15% higher without four-phonon scattering, the same with one isotope of each element, and the same by relaxation times, which treat every collision as resisting the flow. Tunnelling between modes gives 69% of it, or 0.12 W/(m K), which is left out of the shares of the heat above. Our own correction for the longest sound waves, which phono3py's mesh samples poorly, gives 5% of the conductivity. In grains of 100 nm, whose walls scatter every phonon, it is 0.17 W/(m K), or 100% as much. That includes 0.12 W/(m K) of tunnelling, which was calculated again with the walls' scattering added to the modes' widths. Of the heat in those grains, tunnelling aside, half is carried below 16 cm⁻¹ and nine tenths below 69, and the lowest three branches carry 63%. With tunnelling, the conductivity within such a grain is 0.17 W/(m K) along a, 0.14 along b and 0.18 along c. Tunnelling isn't calculated again for the mean values without four-phonon scattering and with one isotope of each element, but is held at 0.12 W/(m K).", "By the fitted force constants, the lowest optical mode at Γ is 15 cm⁻¹, moving the atoms mostly along a, with 50% of its kinetic energy on Cs (22% on Cs2 and 19% on Cs1) and 47% on Te (19% on Te2 and 17% on Te3); and the lowest mode of the waves that double the cell, at q = (0, 1/2, 0), is 10 cm⁻¹, with 49% of its kinetic energy on Cs (18% on Cs1 and 17% on Cs2) and 48% on Te (17% on Te2 and 17% on Te3). Under 40 cm⁻¹ the fit can be off by tens of cm⁻¹, and can hide a weak instability. A mode can be low because its atoms are heavy, so these shares needn't show which atom is held most loosely.", "At 600 K its phonons are strongly damped. Heat then also shifts their frequencies, which is left out, and can change the value by a third or more.", "A separate calculation of its harmonic spectrum, by frozen waves, found no imaginary mode at its own wavevectors.", "The remaining notes are on the crystal's structure and ground state.", "The ground state's band edges weren't searched for again with spin–orbit coupling, so its gap with that may be too wide."]}, "run_times": {"this_property": ["Drawing of randomly displaced supercells: 2 s on 4 vCPUs (Intel Xeon).", "r²SCAN+rVV10 single point, 74 runs: from 12 s (84 atoms, 2 k-points) to 3.5 min (140 atoms, 4 k-points) on 16 vCPUs, summing to 52 min.", "r²SCAN DFPT permittivity and Born charges with their ground state (28 atoms, 12 k-points, further k-points of its own for the field's response): 7 s on one H100 GPU.", "phono3py and FourPhonon, phonon Boltzmann transport with three-phonon scattering and randomly sampled four-phonon processes, after a fit of force constants to given forces (28 atoms, 175 three-phonon q-points): 6.7 min on 16 vCPUs (Intel Xeon).", "Together these used 16 vCPU-hours and 7 s of an H100."]}}